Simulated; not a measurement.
{"formula": "La4Cu3O4Se4", "space_group": "I-42m", "property": "relaxed structure and formation energy", "method": {"name": "r²SCAN", "program": "dft", "known_error": "On compounds other than oxides and halides in our tests, it missed measured formation enthalpies by 0.06 eV per atom and volumes by 1.6% on average. Its competing phases and elements may have used any of our builds. Put on one zero, their energies agreed within 0.13 meV per atom in nine of ten, but about one magnetic run in fifty ended in another state."}, "notes": ["A learned potential took the relaxation's first steps, and DFT finished it. No distortion of lower symmetry was looked for, except any that an order of spins or orbitals brings, so the crystal may be unstable against one.", "The hull is built from a list of measured and predicted phases of these elements, in the same method. Most of those were relaxed by a learned potential and then loosely by DFT, which in a few left the potential's cell as it was.", "In our tests the cohesive energies of 22 transition metals missed by 0.4 eV per atom on average, and a compound carries its elements' errors in proportion.", "The states at the Fermi level are averaged over about 0.1 eV.", "A label such as Cu1 counts that element's sites, in the structure's order.", "The formation energy is relative to double hcp La, fcc Cu, O₂ molecules and trigonal Se.", "Our list of phases has no other structure of this formula, so none was compared.", "r²SCAN binds monovalent Cu in oxides too weakly against divalent Cu and the metal, by about 0.1 eV for each Cu atom in our test against measurement. So it makes Cu₂O unstable against CuO and Cu, though the real one is stable."], "structure": {"cell": {"a": 5.744, "c": 17.384}, "sites": [["La", "8i", 0.2481, 0.2481, 0.1791], ["Cu", "2a", 0, 0, 0], ["Cu", "4c", 0, 0.5, 0], ["O", "4d", 0, 0.5, 0.25], ["O", "4e", 0, 0, 0.2513], ["Se", "8i", 0.2503, 0.2503, 0.4198]], "relaxed_in": "r²SCAN", "before_relaxation": {"source": "a calculated one, made by putting other elements into a structure from the Materials Project or the Crystallography Open Database and relaxing it with the learned potential PET-OMat", "space_group": "I-42m", "cell": {"a": 5.765, "c": 17.341}, "sites": [["La", "8i", 0.2471, 0.2471, 0.1791], ["Cu", "2a", 0, 0, 0], ["Cu", "4c", 0, 0.5, 0], ["O", "4d", 0, 0.5, 0.25], ["O", "4e", 0, 0, 0.2517], ["Se", "8i", 0.2491, 0.2491, 0.4184]]}}, "values": {"formation_energy_eV_per_atom": -2.353, "energy_above_hull_meV_per_atom": 1, "cohesive_energy_eV_per_atom": 5.61, "band_gap_eV": 0.0, "states_at_fermi_level_per_eV_per_atom": 0.35, "unenhanced_sommerfeld_coefficient_mJ_per_K2_per_mol_of_atoms": 0.82, "density_g_per_cm3": 6.52, "volume_Å3_per_atom": 19.12, "magnetic_order": "none", "dimensions_of_bonding": 3, "is_polar": false, "nearest_neighbours_Å": {"La–O": 2.37, "Cu–Se": 2.46}, "neighbours": {"La": "4 O (1 at 2.37 and 3 at 2.38 Å) and 4 Se (2 at 3.34 and 2 at 3.36 Å)", "Cu1": "4 Se at 2.46 Å and 4 Cu at 2.87 Å [CuSe₄ tetrahedron]", "Cu2": "4 Se at 2.46 Å and 2 Cu at 2.87 Å [CuSe₄ tetrahedron]", "O1": "4 La at 2.38 Å", "O2": "4 La (2 at 2.37 and 2 at 2.38 Å)", "Se": "3 Cu at 2.46 Å and 4 La (2 at 3.34 and 2 at 3.36 Å)"}, "shortest_distances_of_other_pairs_Å": {"La–Cu": 3.71, "La–La": 3.79}, "lowest_mixture_of_other_formulas": [{"formula": "LaCuOSe", "space_group": "P4/nmm", "share_of_atoms": 0.711, "formation_energy_eV_per_atom": -2.223, "structure_is_from": "the Materials Project"}, {"formula": "La4O4Se3", "space_group": "Amm2", "share_of_atoms": 0.244, "formation_energy_eV_per_atom": -3.128, "structure_is_from": "the Materials Project"}, {"formula": "CuSe", "space_group": "P-3m1", "share_of_atoms": 0.044, "formation_energy_eV_per_atom": -0.203, "structure_is_from": "our own calculations"}], "energy_above_that_mixture_meV_per_atom": 1}, "notes_on_the_results": {"notes": ["Through its 4 O and 4 Se, La shares faces with 4 La, edges with 4 La and 3 Cu, and corners with 4 La and 6 Cu. Through its 4 Se, Cu1 shares edges with 4 La and 4 Cu, and corners with 8 La. Through its 4 Se, Cu2 shares edges with 4 La and 2 Cu, and corners with 8 La and 4 Cu (Cu–Se–Cu 111°).", "No lower state came from starting with parallel spins."]}, "run_times": {"relaxation_and_ground_state": ["The learned potential PET-MAD, first guess at the structure, which DFT may not use (15 atoms): 14 s on 4 vCPUs (Intel Xeon).", "r²SCAN single point, 5 runs (15 atoms): from 17 s (32 k-points, spin-polarised) to 38 s (147 k-points, spin-polarised, light settings) on 4 vCPUs (AMD EPYC), summing to 2.4 min.", "r²SCAN relaxation (15 atoms, 147 k-points, 6 steps): 17 s on 16 vCPUs (AMD EPYC).", "r²SCAN single point with band energies (15 atoms, 147 k-points, bands at 87 k-points): 19 s on 16 vCPUs (AMD EPYC).", "Together these used 20 vCPU-minutes."]}}